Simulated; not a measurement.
{"formula": "RbBa2Ni2F9", "space_group": "R3m", "property": "electric field gradients and quadrupole couplings", "method": {"name": "r²SCAN+U (U = 2.4 eV on Ni)", "program": "our DFT code", "known_error": "In our tests on 74 crystals, none a known magnet or with a U, 83 quadrupole couplings lay typically 10% from the measured ones, but small ones can be far off, and in four salts with nearly degenerate d orbitals Fe's Mössbauer splittings were mostly 1.6 to 3 times too large."}, "notes": ["The gradients are for atoms at rest. Vzz is the tensor's principal value of largest size. A coupling is the size of eQVzz/h, for the isotope's tabulated quadrupole moment Q (Stone, IAEA, INDC(NDS)-0833, 2021). A site's number counts its element's sites in the structure's order.", "The gradients are those of the magnetic state, whose order, uneven filling of the orbitals or slight distortion can give a site a gradient or an asymmetry that the structure's symmetry forbids. Where it makes a site's atoms differ, the largest is given. An NQR line leaves out the hyperfine field of that order, which would split it.", "The remaining notes are on the crystal's structure and ground state.", "In our tests on five chlorides and bromides, the gap in r²SCAN with a U was up to 1.5 eV too narrow. We have tested no fluoride, whose gap may be several eV too narrow.", "r²SCAN+U can choose the wrong magnetic order, or give one to a crystal that really has none."], "caution": "Some of these results are doubtful; see the notes after them.", "structure": {"cell": {"a": 5.787, "c": 20.94}, "sites": [["Rb", "3a", 0, 0, 0], ["Ba", "3a", 0, 0, 0.2152], ["Ba", "3a", 0, 0, 0.421], ["Ni", "3a", 0, 0, 0.6072], ["Ni", "3a", 0, 0, 0.8243], ["F", "9b", 0.1622, 0.8378, 0.5457], ["F", "9b", 0.1628, 0.8372, 0.3195], ["F", "9b", 0.1685, 0.8315, 0.7773]], "relaxed_in": "r²SCAN+U (U = 2.4 eV on Ni)", "starting_structure": "a calculated one from the Alexandria database"}, "values": {"sites": {"Rb": {"Vzz_1e21_V_per_m2": 1.37, "asymmetry": 0.0, "Vzz_axis": "along c", "isotope": "87Rb", "quadrupole_coupling_size_MHz": 4.42, "highest_NQR_line_MHz": 2.21}, "Ba1": {"Vzz_1e21_V_per_m2": -11.5, "asymmetry": 0.0, "isotope": "137Ba", "quadrupole_coupling_size_MHz": 65.8, "highest_NQR_line_MHz": 32.9}, "Ba2": {"Vzz_1e21_V_per_m2": -1.89, "asymmetry": 0.0, "isotope": "137Ba", "quadrupole_coupling_size_MHz": 10.8, "highest_NQR_line_MHz": 5.41}, "Ni1": {"Vzz_1e21_V_per_m2": 0.124, "asymmetry": 0.0, "isotope": "61Ni", "quadrupole_coupling_size_MHz": 0.486, "highest_NQR_line_MHz": 0.243}, "Ni2": {"Vzz_1e21_V_per_m2": 0.133, "asymmetry": 0.0, "isotope": "61Ni", "quadrupole_coupling_size_MHz": 0.522, "highest_NQR_line_MHz": 0.261}, "F1": {"Vzz_1e21_V_per_m2": 8.11, "asymmetry": 0.12}, "F2": {"Vzz_1e21_V_per_m2": 6.69, "asymmetry": 0.07}, "F3": {"Vzz_1e21_V_per_m2": 5.07, "asymmetry": 0.5}}}, "ground_state": {"method": "r²SCAN+U", "program": "our DFT code", "energy_above_hull_meV_per_atom": 3, "magnetic_order": "ferrimagnetic"}, "notes_on_the_results": {"notes": ["The gradient at Ni1 and Ni2 is less sure than the known error says. In our repeats of gradients over 0.3 × 10²¹ V/m² that passed our other checks, our DFT code's and VASP's sizes differed by over a quarter at 17 of 48 sites of Ni and 12 of 44 of Ir, against 4% of all others.", "The remaining notes are on the crystal's structure and ground state.", "Its opposed Ni moments are equal, as in an antiferromagnet, and it counts as ferrimagnetic only because no symmetry relates their sites."]}, "run_times": {"this_property": ["Our DFT code, r²SCAN+U single point with electric field gradients (14 atoms, 196 k-points, spin-polarised): 70 s on 4 vCPUs (Intel Xeon)."]}}